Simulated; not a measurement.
{"formula": "Y4SbPTe2", "space_group": "P2/m", "property": "electric field gradients and quadrupole couplings", "method": {"name": "r²SCAN+rVV10", "program": "dft", "known_error": "In our tests on 74 crystals, 83 quadrupole couplings of various elements lay typically 10% from the measured ones, and within 25% four times in five, though small ones can be far off."}, "notes": ["The gradients are for atoms at rest. Vzz is the tensor's principal value of largest size. A coupling is the size of eQVzz/h, for the isotope's tabulated quadrupole moment Q (Stone, IAEA, INDC(NDS)-0833, 2021). A site's number counts its element's sites in the structure's order.", "Spin–orbit coupling is left out, which can move the gradients at and beside Sb and Te. In our tests it moved some heavy elements' by next to nothing, and Bi's in Bi₂Se₃ by over half."], "caution": "Some of these results are doubtful; see the notes after them.", "structure": {"cell": {"a": 7.38, "b": 4.233, "c": 7.464, "beta": 108.95}, "sites": [["Y", "2m", 0.2768, 0, 0.7824], ["Y", "2n", 0.26, 0.5, 0.2271], ["Sb", "1a", 0, 0, 0], ["P", "1e", 0.5, 0.5, 0], ["Te", "1f", 0, 0.5, 0.5], ["Te", "1g", 0.5, 0, 0.5]], "relaxed_in": "r²SCAN+rVV10", "starting_structure": "a calculated one from the Alexandria database"}, "values": {"sites": {"Y1": {"Vzz_1e21_V_per_m2": -0.72, "asymmetry": 0.13}, "Y2": {"Vzz_1e21_V_per_m2": 0.66, "asymmetry": 0.93}, "Sb": {"Vzz_1e21_V_per_m2": 1.06, "asymmetry": 0.6, "Vzz_axis": "at 46° to its shortest bond (to Y)", "isotope": "121Sb", "quadrupole_coupling_size_MHz": 13.9, "highest_NQR_line_MHz": 3.93}, "P": {"Vzz_1e21_V_per_m2": -0.5, "asymmetry": 0.48}, "Te1": {"Vzz_1e21_V_per_m2": 2.92, "asymmetry": 0.95}, "Te2": {"Vzz_1e21_V_per_m2": -3.03, "asymmetry": 0.58}}}, "ground_state": {"method": "r²SCAN+rVV10", "program": "dft", "energy_above_hull_meV_per_atom": 29, "magnetic_order": "none"}, "notes_on_the_results": {"notes": ["At Sb, a coarser mesh of k-points changes the gradient by 5%.", "By Löwdin's projections, Sb's p orbital along the axis of Vzz holds 1.33 electrons, and the two across it 1.33 each on average. These counts move charge from anions to cations, so they compare only between sites with like neighbours, and to about 0.03 electron. In our tests an imbalance of under 0.2 electron followed the gradient poorly.", "At Y1, Y2, P, Te1 and Te2, a coarser mesh of k-points may change the gradient by up to a quarter, or by 0.04 × 10²¹ V/m² where it is small.", "Where the asymmetry is near 1, Vzz's sign and axis say little."]}, "run_times": {"this_property": ["r²SCAN+rVV10 single point with electric field gradients, 2 runs (8 atoms): 18 s (864 k-points) and 31 s (1,760 k-points) on 16 vCPUs (AMD EPYC).", "r²SCAN+rVV10 single point (8 atoms, 384 k-points): 16 s on 16 vCPUs (AMD EPYC).", "Together these used 17 vCPU-minutes."]}}